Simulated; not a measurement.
{"series": "Responses to fields and strains: HfO2 with 2 X on cation sites and 2 Ta on cation sites, in a cell of 32 formula units, as a (001) film at -2% strain", "what_changes": "the element X", "about": "These values are gathered from the members' own records, and the series may have further members that aren't given here. A pair of members is compared in the methods that have both. The methods disagree on it if two put it in opposite orders, each by more than any stated margin, and it's otherwise too close to tell if one is within that margin. Signs are counted likewise. A percentage is null where the mean size is within the margin. Agreement between methods doesn't show that they're right.", "quantities": [{"quantity": "the polar phase's static permittivity normal to the film", "methods_and_checks": ["DFT, for one domain at 0 K, from structures that the learned potential PET-MAD proposed. Each functional has its own relaxations. Against measurements, the static permittivity of stress-free cells in r²SCAN+rVV10 had errors of −31 to +145% (8 values) in HfO2 and its alloys and −11 to +27% (6 values) in ZrO2 and its alloys."], "members": [{"member": "Y", "r²SCAN+rVV10": 21.1, "r²SCAN": 21.6, "PBEsol": 22.0, "LDA": 20.8}, {"member": "La", "r²SCAN+rVV10": 22.6, "r²SCAN": 23.1, "PBEsol": 23.6, "LDA": 22.5}, {"member": "Al", "r²SCAN+rVV10": 21.3, "r²SCAN": 22.0, "PBEsol": 22.2, "LDA": 21.0}], "agreement": {"margin": 0.2, "all methods": {"on_each_member's_sign": {"agree": 3, "disagree": 0}, "on_each_pair's_order": {"agree": 2, "disagree": 0, "too_close_to_tell": 1}}, "r²SCAN against r²SCAN+rVV10": {"on_each_member's_sign": {"agree": 3, "disagree": 0}, "on_each_pair's_order": {"agree": 2, "disagree": 0, "too_close_to_tell": 1}, "mean_difference": 0.567, "mean_absolute_difference_as_percent_of_the_mean_size": 2.6, "mean_absolute_difference_in_changes_between_members_as_percent_of_their_mean_size": 13.3}, "PBEsol against r²SCAN+rVV10": {"on_each_member's_sign": {"agree": 3, "disagree": 0}, "on_each_pair's_order": {"agree": 2, "disagree": 0, "too_close_to_tell": 1}, "mean_difference": 0.933, "mean_absolute_difference_as_percent_of_the_mean_size": 4.3, "mean_absolute_difference_in_changes_between_members_as_percent_of_their_mean_size": 6.7}, "LDA against r²SCAN+rVV10": {"on_each_member's_sign": {"agree": 3, "disagree": 0}, "on_each_pair's_order": {"agree": 2, "disagree": 0, "too_close_to_tell": 1}, "mean_difference": -0.233, "mean_absolute_difference_as_percent_of_the_mean_size": 1.1, "mean_absolute_difference_in_changes_between_members_as_percent_of_their_mean_size": 13.3}}}, {"quantity": "the polar phase's e33, in C/m²", "methods_and_checks": ["DFT, for one domain at 0 K, from structures that the learned potential PET-MAD proposed. Each functional has its own relaxations. Signs are for an axis along the polarisation, as counted from the fluorite structure. This quantity wasn't checked against measurements in HfO2 or ZrO2."], "members": [{"member": "Y", "r²SCAN+rVV10": -0.84, "r²SCAN": -0.67, "PBEsol": -0.77, "LDA": -0.96}, {"member": "La", "r²SCAN+rVV10": -1.0, "r²SCAN": -0.79, "PBEsol": -0.9, "LDA": -1.11}, {"member": "Al", "r²SCAN+rVV10": -0.83, "r²SCAN": -0.7, "PBEsol": -0.8, "LDA": -0.99}], "agreement": {"margin": 0.015, "all methods": {"on_each_member's_sign": {"agree": 3, "disagree": 0}, "on_each_pair's_order": {"agree": 2, "disagree": 0, "too_close_to_tell": 1}}, "r²SCAN against r²SCAN+rVV10": {"on_each_member's_sign": {"agree": 3, "disagree": 0}, "on_each_pair's_order": {"agree": 2, "disagree": 0, "too_close_to_tell": 1}, "mean_difference": 0.17, "mean_absolute_difference_as_percent_of_the_mean_size": 19.1, "mean_absolute_difference_in_changes_between_members_as_percent_of_their_mean_size": 47.1}, "PBEsol against r²SCAN+rVV10": {"on_each_member's_sign": {"agree": 3, "disagree": 0}, "on_each_pair's_order": {"agree": 2, "disagree": 0, "too_close_to_tell": 1}, "mean_difference": 0.0667, "mean_absolute_difference_as_percent_of_the_mean_size": 7.5, "mean_absolute_difference_in_changes_between_members_as_percent_of_their_mean_size": 41.2}, "LDA against r²SCAN+rVV10": {"on_each_member's_sign": {"agree": 3, "disagree": 0}, "on_each_pair's_order": {"agree": 2, "disagree": 0, "too_close_to_tell": 1}, "mean_difference": -0.13, "mean_absolute_difference_as_percent_of_the_mean_size": 14.6, "mean_absolute_difference_in_changes_between_members_as_percent_of_their_mean_size": 29.4}}}, {"quantity": "the polar phase's d33 with its plane clamped, in pm/V", "methods_and_checks": ["DFT, for one domain at 0 K, from structures that the learned potential PET-MAD proposed. Each functional has its own relaxations. Signs are for an axis along the polarisation, as counted from the fluorite structure. This quantity wasn't checked against measurements in HfO2 or ZrO2."], "members": [{"member": "Y", "r²SCAN+rVV10": -1.98, "r²SCAN": -1.57, "PBEsol": -1.88, "LDA": -2.26}, {"member": "La", "r²SCAN+rVV10": -2.49, "r²SCAN": -1.96, "PBEsol": -2.31, "LDA": -2.76}, {"member": "Al", "r²SCAN+rVV10": -1.98, "r²SCAN": -1.66, "PBEsol": -2.0, "LDA": -2.36}], "agreement": {"margin": 0.05, "all methods": {"on_each_member's_sign": {"agree": 3, "disagree": 0}, "on_each_pair's_order": {"agree": 2, "disagree": 0, "too_close_to_tell": 1}}, "r²SCAN against r²SCAN+rVV10": {"on_each_member's_sign": {"agree": 3, "disagree": 0}, "on_each_pair's_order": {"agree": 2, "disagree": 0, "too_close_to_tell": 1}, "mean_difference": 0.42, "mean_absolute_difference_as_percent_of_the_mean_size": 19.5, "mean_absolute_difference_in_changes_between_members_as_percent_of_their_mean_size": 41.2}, "PBEsol against r²SCAN+rVV10": {"on_each_member's_sign": {"agree": 3, "disagree": 0}, "on_each_pair's_order": {"agree": 2, "disagree": 0, "too_close_to_tell": 1}, "mean_difference": 0.0867, "mean_absolute_difference_as_percent_of_the_mean_size": 4.7, "mean_absolute_difference_in_changes_between_members_as_percent_of_their_mean_size": 39.2}, "LDA against r²SCAN+rVV10": {"on_each_member's_sign": {"agree": 3, "disagree": 0}, "on_each_pair's_order": {"agree": 2, "disagree": 0, "too_close_to_tell": 1}, "mean_difference": -0.31, "mean_absolute_difference_as_percent_of_the_mean_size": 14.4, "mean_absolute_difference_in_changes_between_members_as_percent_of_their_mean_size": 21.6}}}, {"quantity": "the tetragonal phase's static permittivity normal to the film, with its fourfold axis along the film's normal", "methods_and_checks": ["DFT, for one domain at 0 K, from structures that the learned potential PET-MAD proposed. Each functional has its own relaxations. Against measurements, the static permittivity of stress-free cells in r²SCAN+rVV10 had errors of −31 to +145% (8 values) in HfO2 and its alloys and −11 to +27% (6 values) in ZrO2 and its alloys."], "members": [{"member": "Y", "note": "In every method the tetragonal cell has distorted with the cell's own period, and only 29 to 46% of the Hf and Zr that could have eight bonds keep them. That can halve its permittivity.", "r²SCAN+rVV10": 18.7, "r²SCAN": 19.1, "PBEsol": 19.9, "LDA": 19.9}, {"member": "La", "note": "In every method the tetragonal cell has distorted with the cell's own period, and only 14 to 46% of the Hf and Zr that could have eight bonds keep them. That can halve its permittivity.", "r²SCAN+rVV10": 18.8, "r²SCAN": 18.3, "PBEsol": 19.6, "LDA": 20.2}, {"member": "Al", "note": "In every method the tetragonal cell has distorted with the cell's own period, and only 18 to 39% of the Hf and Zr that could have eight bonds keep them. That can halve its permittivity.", "r²SCAN+rVV10": 17.0, "r²SCAN": 17.0, "PBEsol": 18.0, "LDA": 18.0}], "agreement": {"margin": 0.2, "all methods": {"on_each_member's_sign": {"agree": 3, "disagree": 0}, "on_each_pair's_order": {"agree": 2, "disagree": 1}}, "r²SCAN against r²SCAN+rVV10": {"on_each_member's_sign": {"agree": 3, "disagree": 0}, "on_each_pair's_order": {"agree": 2, "disagree": 0, "too_close_to_tell": 1}, "mean_difference": -0.0333, "mean_absolute_difference_as_percent_of_the_mean_size": 1.7, "mean_absolute_difference_in_changes_between_members_as_percent_of_their_mean_size": 50.0}, "PBEsol against r²SCAN+rVV10": {"on_each_member's_sign": {"agree": 3, "disagree": 0}, "on_each_pair's_order": {"agree": 2, "disagree": 0, "too_close_to_tell": 1}, "mean_difference": 1.0, "mean_absolute_difference_as_percent_of_the_mean_size": 5.5, "mean_absolute_difference_in_changes_between_members_as_percent_of_their_mean_size": 22.2}, "LDA against r²SCAN+rVV10": {"on_each_member's_sign": {"agree": 3, "disagree": 0}, "on_each_pair's_order": {"agree": 2, "disagree": 0, "too_close_to_tell": 1}, "mean_difference": 1.2, "mean_absolute_difference_as_percent_of_the_mean_size": 6.6, "mean_absolute_difference_in_changes_between_members_as_percent_of_their_mean_size": 22.2}}}, {"quantity": "the monoclinic phase's static permittivity normal to the film, with its long axis (when stress-free) along the film's normal and its twofold axis in the film's plane", "methods_and_checks": ["DFT, for one domain at 0 K, from structures that the learned potential PET-MAD proposed. Each functional has its own relaxations. Against measurements, the static permittivity of stress-free cells in r²SCAN+rVV10 had errors of −31 to +145% (8 values) in HfO2 and its alloys and −11 to +27% (6 values) in ZrO2 and its alloys."], "members": [{"member": "Y", "r²SCAN+rVV10": 14.6, "r²SCAN": 14.9, "PBEsol": 15.2, "LDA": 14.5}, {"member": "La", "r²SCAN+rVV10": 15.5, "r²SCAN": 15.8, "PBEsol": 16.0, "LDA": 15.2}, {"member": "Al", "r²SCAN+rVV10": 14.9, "r²SCAN": 15.2, "PBEsol": 15.5, "LDA": 14.8}], "agreement": {"margin": 0.2, "all methods": {"on_each_member's_sign": {"agree": 3, "disagree": 0}, "on_each_pair's_order": {"agree": 3, "disagree": 0}}, "r²SCAN against r²SCAN+rVV10": {"on_each_member's_sign": {"agree": 3, "disagree": 0}, "on_each_pair's_order": {"agree": 3, "disagree": 0}, "mean_difference": 0.3, "mean_absolute_difference_as_percent_of_the_mean_size": 2.0, "mean_absolute_difference_in_changes_between_members_as_percent_of_their_mean_size": 0.0}, "PBEsol against r²SCAN+rVV10": {"on_each_member's_sign": {"agree": 3, "disagree": 0}, "on_each_pair's_order": {"agree": 3, "disagree": 0}, "mean_difference": 0.567, "mean_absolute_difference_as_percent_of_the_mean_size": 3.8, "mean_absolute_difference_in_changes_between_members_as_percent_of_their_mean_size": 11.1}, "LDA against r²SCAN+rVV10": {"on_each_member's_sign": {"agree": 3, "disagree": 0}, "on_each_pair's_order": {"agree": 3, "disagree": 0}, "mean_difference": -0.167, "mean_absolute_difference_as_percent_of_the_mean_size": 1.1, "mean_absolute_difference_in_changes_between_members_as_percent_of_their_mean_size": 22.2}}}]}